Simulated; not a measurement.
{"formula": "Ba2MgMoO6", "space_group": "Fm-3m", "property": "point defect", "of": {"defect": "Mg on Mo's site"}, "method": {"name": "HSE06 supercell at one k-point, with the atoms held where r²SCAN left them after a search in PBEsol, and corrected for its size", "program": "VASP 6.6.1, with our DFT code for the band gap and the permittivities, and pydefect 0.10.1 for the correction"}, "notes": ["Each charge's spin was chosen at a k-point that splits degenerate levels, and in PBEsol unless another came close there, so a higher one may be the true one. Only the nearest neighbours are listed, so longer bonds may be left out.", "The remaining notes are on the crystal's structure and ground state.", "The gap in r²SCAN is typically 20 to 30% too narrow, by our tests."], "caution": "Some of these results are doubtful; see the notes after them.", "values": {"host_band_gap_eV": 3.46, "stable_charges": [1, 0, -1, -3, -4], "further_charges_may_be_stable": true, "transition_levels": [{"charges": "+1/0", "above_valence_band_eV": 0.54, "below_conduction_band_eV": 2.92}, {"charges": "0/-1", "above_valence_band_eV": 1.23, "below_conduction_band_eV": 2.23}, {"charges": "-1/-3", "above_valence_band_eV": 1.52, "below_conduction_band_eV": 1.94}, {"charges": "-3/-4", "above_valence_band_eV": 2.02, "below_conduction_band_eV": 1.44}]}, "structure": {"cell": {"a": 8.098}, "sites": [["Ba", "8c", 0.25, 0.25, 0.25], ["Mg", "4a", 0, 0, 0], ["Mo", "4b", 0.5, 0.5, 0.5], ["O", "24e", 0.2618, 0, 0]], "relaxed_in": "r²SCAN", "starting_structure": "a calculated one from the Materials Cloud three-dimensional crystals database, as copied in the data set Massive Atomic Diversity"}, "ground_state": {"method": "r²SCAN", "program": "our DFT code", "energy_above_hull_meV_per_atom": 0, "magnetic_order": "none"}, "notes_on_the_results": {"notes": ["Charges from +2 to −4 were calculated, in a supercell of 60 atoms whose images lie 9.9 Å apart. There, at one mean-value k-point, away from Γ, VASP relaxed 29 defect structures with PBEsol, and then, with r²SCAN, the best at each charge that the defect held. A relaxation stops, often at its first step in the second functional, once it is predicted to gain under 4 meV more in the first or 8 meV in the second, and that gain is counted. One that runs out of steps may have up to 50 meV left. The size correction (after Kumagai and Oba) uses a static permittivity of 23.", "VASP then ran HSE06 on seven of the defect's structures and on the perfect cell, with the atoms held. Those are the states that were stable in r²SCAN or might become so, and the hybrid hasn't tested any other charge. The valence-band top is the perfect cell's highest level, moved by r²SCAN's step from its k-point to the true top, and the gap of 3.5 eV is HSE06's by our DFT code.", "As the Fermi level rises through the gap, the defect's charge goes from +1 to 0, then −1, then −3, then −4. (+1/0) lies 0.54 eV above the valence-band top and 2.92 eV below the conduction-band bottom. (0/−1) lies 1.23 eV above the valence-band top and 2.23 eV below the conduction-band bottom. (−1/−3) lies 1.52 eV above the valence-band top and 1.94 eV below the conduction-band bottom. It takes more than one electron at once, but there the charge −2 lies 0.05 eV higher, so near that a negative U isn't shown. (−3/−4) lies 2.02 eV above the valence-band top and 1.44 eV below the conduction-band bottom.", "Counting from the valence-band top, the study from r²SCAN's energies, in the same gap, has (+1/0) at 0.59 eV; (0/−1) at 1.15 eV; (−1/−2) at 1.63 eV; (−2/−3) at 1.85 eV; (−3/−4) at 2.21 eV.", "At a charge of −4, it has 6 O at 2.10 Å, where Mo had 6 O at 1.93 Å. At a charge of −3, with one unpaired electron and 83% of the atoms' spin on two O, it has 6 O at 2.06 to 2.11 Å, where Mo had 6 O at 1.93 Å. At a charge of −1, with three unpaired electrons and 88% of the atoms' spin on six O, it has 6 O at 2.02 to 2.08 Å, where Mo had 6 O at 1.93 Å. At a charge of 0, with four unpaired electrons and 90% of the atoms' spin on six O, it has 6 O at 2.00 to 2.06 Å, where Mo had 6 O at 1.93 Å. At a charge of +1, with five unpaired electrons and 87% of the atoms' spin on six O, it has 6 O at 2.03 Å, where Mo had 6 O at 1.93 Å.", "In the study in r²SCAN, the last hole at a charge of +1 is bound hardly more deeply, if at all, than one that traps itself in the perfect crystal, which gains 0.47 eV with its self-interaction avoided. So it may belong or pass to the host, and that charge may not be stable. In such a compound of Mo, HSE06's gap may be too wide as well as too narrow, and the levels' depths err with it."], "on_the_method": {"known_error": "This sort of defect wasn't checked systematically, but donors' levels deeper than 0.1 eV were 0.3 eV from measured ones on average, and anion vacancies' 0.5 eV."}}, "run_times": {"this_property": ["Our DFT code, r²SCAN single point (10 atoms, 4×4×4 k-mesh): 5 s on 4 vCPUs (AMD EPYC).", "Our DFT code, HSE06 single point (10 atoms, 4×4×4 k-mesh): 8 s on 16 vCPUs (AMD EPYC).", "Our DFT code, r²SCAN single point with band energies (10 atoms, 5×5×5 k-mesh, bands at 4 k-points): 6 s on 4 vCPUs (Intel Xeon).", "Our DFT code, r²SCAN DFPT Γ-point phonons, permittivity and Born charges with their ground state (10 atoms, 5×5×5 k-mesh, further k-points of its own for the field's response): 22 s on 16 vCPUs (Intel Xeon).", "pydefect, finite-size charge corrections, 40 runs: 1 to 3 s each on 4 vCPUs, summing to 84 s.", "Its runs, timed or not, include those on the perfect crystal, and the semilocal search for the defect's structures."]}}